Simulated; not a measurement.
{"formula": "LaSF", "space_group": "P6_3/mmc", "property": "refractive index and optical absorption", "method": {"name": "r²SCAN by independent particles, moved to HSE06's gap, without excitons, local fields, phonons or spin–orbit coupling", "program": "dft", "known_error": "In our tests on 54 crystals with direct gaps over 1.2 eV, it missed the refractive index measured below the gap by 3% on average, while Abbe numbers were about a quarter too high, and absorption near the edge was often only half the measured."}, "notes": ["r²SCAN misplaces the f levels of La, so the transitions from or to them are unreliable.", "The onsets share the error of HSE06's gap. In our tests on 150 semiconductors to which it gave 1 to 4 eV, HSE06 missed the measured gap by 0.3 eV on average, and was up to about 1 eV too narrow in ionic ones.", "The remaining notes are on the crystal's structure and ground state.", "The gap in r²SCAN is typically 20 to 30% too narrow, by our tests."], "caution": "The crystal's structure or ground state is in some doubt; see the notes after the results.", "values": {"refractive_index_at_long_wavelengths": 2.25, "electronic_permittivity": 5.05, "refractive_index_at_589_nm": 2.35, "refractive_index_at_589_nm_by_polarisation": {"across c": 2.33, "along c": 2.39}, "birefringence_at_long_wavelengths": 0.039, "birefringence_at_589_nm": 0.058, "abbe_number": 16, "onset_of_direct_absorption_at_1_per_μm_eV": 3.11, "onset_above_band_gap_eV": 0.19, "onset_of_direct_absorption_at_10_per_μm_eV": 4.21, "direct_absorption_at_589_nm_per_μm": 0, "efficiency_of_an_ideal_solar_cell_0.5_μm_thick_by_direct_absorption_percent": 3.9}, "measured": ["Measured on LaSF (P4/nmm): refractive index 2.06 (at 589 nm, middle principal value).", "Measured on LaSF (tetragonal, PbFCl type, P4/nmm): refractive index 2.06 (least principal value, immersion)."], "structure": {"cell": {"a": 4.175, "c": 7.806}, "sites": [["La", "2c", "1/3", "2/3", 0.25], ["S", "2a", 0, 0, 0], ["F", "2d", "1/3", "2/3", 0.75]], "relaxed_in": "r²SCAN", "starting_structure": "a calculated one from the Open Quantum Materials Database"}, "ground_state": {"method": "r²SCAN", "program": "dft", "energy_above_hull_meV_per_atom": 30, "magnetic_order": "none"}, "notes_on_the_results": {"notes": ["Every transition is moved up by 0.58 eV, which makes the least direct gap 2.92 eV, as in HSE06. That is also its band gap.", "The transition across r²SCAN's least direct gap, at Γ, is weak: its Kane energy 2|p|²/m is 0.91 eV, as a mean over polarisations (0.00 across c and 2.7 along c). The first transition at that point whose mean Kane energy is 1 eV or more lies 0.22 eV higher.", "Some polarisation reaches 1 per μm at 2.95 eV, and at 3.18 eV all of them do, a spread of 0.22 eV. By axis, it is first reached at 3.18 eV across c and 2.95 eV along c.", "Up to 10 eV, the mean ε₂, smoothed by 0.1 eV, has a peak of 9.6 at 7.2 eV.", "Sunlight (AM1.5G) offers 2.3 mA/cm² above the band gap of 2.92 eV, of which a film 500 nm thick on a mirror, with no reflection at its front, absorbs 1.6. With only the radiative loss of a perfect absorber with that gap, a film's efficiency would be 3.9%.", "The remaining notes are on the crystal's structure and ground state.", "The crystal lies 30 meV per atom above another structure of this formula, a measured one (COD 1521890) in space group P4/nmm."]}, "run_times": {"this_property": ["HSE06 single point (6 atoms, 108 k-points): 8 s on 16 vCPUs (AMD EPYC).", "r²SCAN single point with independent-particle optics (6 atoms, 196 k-points, 72 bands, k·p interpolation between the k-points): 43 s on 4 vCPUs (Intel Xeon).", "r²SCAN single point with independent-particle optics (6 atoms, 196 k-points, 1 k-point for the optics, 35 empty bands): 9 s on 4 vCPUs (Intel Xeon).", "Together these used 5.6 vCPU-minutes."]}}